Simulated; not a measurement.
{"formula": "V2Co2Au", "space_group": "P4/mbm", "property": "plasma frequency and Fermi velocity", "method": {"name": "r²SCAN", "program": "The DFT code and BoltzTraP2 26.3.1", "known_error": "In our tests on 28 metals, its plasma frequencies missed the measured ones by 13% in the median and were mostly too high, most of all in the magnets Fe and FeSn, at 1.7 and 2.6 times the measured."}, "notes": ["BoltzTraP2 interpolated the bands from 272 irreducible k-points. The sums over the Fermi surface are at 300 K, without spin–orbit coupling. The plasma frequency is Drude's, unscreened. All electrons are taken to have one mean free path λ, which isn't calculated. Correlations that make electrons heavier are left out.", "These are the figures of the magnetic order that is given, and can change much with that order.", "The remaining notes are on the crystal's structure and ground state.", "r²SCAN puts the magnetic metals Cr, Fe and Co too low in energy beside many of their compounds, so one that has been made can seem unstable, most of all where that element is among its competing phases.", "r²SCAN can give a metal moments that are too large, or that the real one lacks, and can choose the wrong order."], "structure": {"cell": {"a": 6.809, "c": 2.755}, "sites": [["V", "4g", 0.1635, 0.6635, 0], ["Co", "4h", 0.3697, 0.8697, 0.5], ["Au", "2b", 0, 0, 0.5]], "relaxed_in": "r²SCAN", "starting_structure": "a calculated one from the Alexandria database"}, "values": {"plasma_frequency_eV": 2.81, "rms_fermi_velocity_1e5_m_per_s": 2.21, "resistivity_times_mean_free_path_1e-16_ohm_m2": 14.9, "lowest_plasma_frequency_eV": 2.3, "highest_plasma_frequency_eV": 3.62, "resistivity_times_mean_free_path_along_best_axis_1e-16_ohm_m2": 9.51, "resistivity_times_mean_free_path_along_worst_axis_1e-16_ohm_m2": 20.7}, "ground_state": {"method": "r²SCAN", "program": "dft", "energy_above_hull_meV_per_atom": 119, "magnetic_order": "antiferromagnetic"}, "notes_on_the_results": {"notes": ["The plasma frequency is 2.30 eV in the ab plane and 3.62 along c, with a root mean square of 2.81. On their own k-mesh, these sums have 0.79 states per eV and atom at the Fermi level.", "The resistivity times λ is 20.7 × 10⁻¹⁶ Ω m² in the ab plane and 9.51 along c, with a harmonic mean of 14.9."]}, "run_times": {"this_property": ["r²SCAN single point with band energies, 3 runs (10 atoms, 650 k-points, spin-polarised): from 18 s (bands at 272 k-points) to 39 s (bands at 320 k-points) on 16 vCPUs, summing to 81 s.", "BoltzTraP2, band interpolation and Boltzmann transport, 2 runs (10 atoms, 14 bands): 4 s (108 irreducible k-points) and 5 s (272 irreducible k-points) on 4 vCPUs (AMD EPYC).", "Together these used 22 vCPU-minutes."]}}